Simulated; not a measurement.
{"formula": "Na2NpTiO6", "space_group": "P4mm", "property": "magnetic ground state among collinear orders", "method": {"name": "r²SCAN", "program": "dft", "known_error": "On compounds of Ce, Yb and the actinides in our tests, it told rightly whether a magnet has a net moment or is an antiferromagnet in 29 of 41, and gave moments to 30 of 43 that have no magnetic order."}, "notes": ["The moments are spins alone, and a site's is that within a sphere whose radius is about 0.4 of its atom's shortest bond.", "A label such as O3 counts that element's sites, in the structure's order.", "The values with spin–orbit coupling rest on a further run, with no atom moved and the spins started along c. All the others leave it out. A small change in an actinide's spin doesn't show that the coupling matters little.", "A partly filled 5f shell has several states in r²SCAN, and a calculation can end in one that is up to 0.1 eV per atom above the lowest, with another gap and another ranking of the magnetic orders.", "The moments on neptunium are the spins alone, without the orbital moment, which opposes the spin and is usually as large or larger. The real moments on neptunium, and their order, may be quite different, or they may vanish.", "r²SCAN puts the filled 5f levels of neptunium too high and the empty ones too low, so the real gap may be much wider than r²SCAN's, as it was by 1.5 to 2 eV in our tests of three dioxides.", "With spin–orbit coupling a gap in r²SCAN is usually too narrow, so it needn't be nearer the real one than the gap without."], "caution": "Some of these results are doubtful; see the notes after them.", "structure": {"cell": {"a": 5.584, "c": 4.222}, "sites": [["Na", "2c", 0.5, 0, 0], ["Np", "1a", 0, 0, 0.4243], ["Ti", "1b", 0.5, 0.5, 0.4894], ["O", "1a", 0, 0, 0.9211], ["O", "1b", 0.5, 0.5, 0.8959], ["O", "4d", 0.2545, 0.2545, 0.4051]], "relaxed_in": "r²SCAN", "starting_structure": "a calculated one from the Alexandria database"}, "values": {"magnetic_order": "antiferromagnetic", "kind_of_order_is_decided_in_this_method": true, "net_moment_μB_per_formula_unit": 0.0, "site_moments_μB": {"Np": [0.98, -0.98], "O3": [0.04, -0.04]}, "with_spin_orbit": {"sizes_of_spin_moments_μB": {"Np": 0.91}}, "without_it_on_the_same_k_points": {"sizes_of_spin_moments_μB": {"Np": 0.98}}, "list_of_orders": [{"order": "the ground state's order (spins opposed in all of the Np–Np pairs at 4.22 Å and half at 5.58 Å)", "energy_meV_per_magnetic_atom": -8.1}, {"order": "spins opposed in all of the Np–Np pairs at 4.22 Å and all at 5.58 Å", "energy_meV_per_magnetic_atom": -7.6}, {"order": "spins opposed in all of the Np–Np pairs at 4.22 Å and none at 5.58 Å", "energy_meV_per_magnetic_atom": -7.5}, {"order": "spins opposed in none of the Np–Np pairs at 4.22 Å and half at 5.58 Å", "energy_meV_per_magnetic_atom": -0.6}, {"order": "parallel spins", "energy_meV_per_magnetic_atom": 0}]}, "ground_state": {"method": "r²SCAN", "program": "dft", "energy_above_hull_meV_per_atom": 69}, "notes_on_the_results": {"notes": ["By their coarse meshes of k-points, the list's energies can be several meV off.", "Spins are opposed in all of the Np–Np pairs at 4.22 Å and in half at 5.58 Å. The spins form alternating (101) layers, 3.4 Å apart. The pairs that O bridges at over 140° are Np–O–Np at 4.22 Å (180°), all opposed.", "This is the lowest state found from seven collinear starts. The list's distances and energies, per Np, are from rougher runs with fewer k-points, on the structure relaxed from parallel spins. With the full k-points, and relaxed only where that promised a gain, this state lies 8.0 meV per Np below parallel spins. Relaxing this order promised next to no gain, so its structure is the one to which the parallel start relaxed. The list leaves out further states, from 0.0 up."]}}